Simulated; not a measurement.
{"formula": "Cu2ZnSiS4", "space_group": "Pmn2_1", "property": "the gap's shift by zero-point motion and by warming, and its slope", "method": {"name": "the gap with temperature, starting from the crystal as relaxed in r²SCAN", "program": "VASP 6.6.1; our DFT code; the learned potential PET-OMAD; the learned potential PET-MAD", "settings": {"functional": "r2SCAN"}, "run_in": "r²SCAN", "by_quantity": ["band gap: r²SCAN's gap plus its shift to 300 K, by r²SCAN's harmonic phonons, and in part a learned potential's expansion of a structure that it relaxed and DFT didn't", "slope of the gap with temperature, zero-point shift of the gap: r²SCAN's harmonic phonons, and in part a learned potential's expansion of a structure that it relaxed and DFT didn't"], "in_general": "Second-order perturbation theory (Allen, Heine and Cardona, non-adiabatic) shifts the ground state's band edges by PBEsol's or r²SCAN's harmonic phonons, corrected for long polar waves. Thermal expansion comes from a learned potential, which relaxes the crystal itself, and its effect from the ground state's method. Anharmonicity, spin–orbit coupling and excitons are omitted. PBE's zero-point shifts mostly lie within 25% of measured ones (Miglio and others, 2020), and slopes are usually too gentle. A run that names no functional takes r²SCAN where the tool allows that for the crystal, and otherwise PBEsol. In our tests on 15 crystals, r²SCAN's zero-point shifts were 40% over measured ones at the median. PBEsol's shifts are ABINIT's or Quantum ESPRESSO 7.5's, with our own pseudopotentials. r²SCAN's are VASP's, from displaced supercells. Our scripts join the sums and work out α, the expansion, supercells' force constants and, outside ABINIT, the longest waves."}, "caution": "Some of these results are doubtful; see the notes after them.", "values": {"zero-point_shift_of_the_gap_with_r²SCAN's_phonons_in_meV": -121, "shift_of_the_gap_at_300_K_from_the_static_crystal's_with_r²SCAN's_phonons_in_meV": -187, "change_of_the_gap_with_temperature_near_300_K_with_r²SCAN's_phonons_in_meV/K": -0.4, "change_of_the_gap_with_temperature_near_300_K_at_a_fixed_lattice_with_r²SCAN's_phonons_in_meV/K": -0.282, "zero-point_shift_of_the_gap_at_a_fixed_lattice_with_r²SCAN's_phonons_in_meV": -90, "shift_of_the_gap_at_300_K_at_a_fixed_lattice_with_r²SCAN's_phonons_in_meV": -139, "band_gap_at_300_K_with_r²SCAN's_phonons_in_eV": 1.6, "Fröhlich_coupling_α_of_the_more_strongly_coupled_carrier_with_r²SCAN's_phonons": 0.7}, "structure": {"cell": {"a": 7.311, "b": 6.41, "c": 6.116}, "sites": [["Cu", "4b", 0.248, 0.1717, 0], ["Zn", "2a", 0, 0.3483, 0.4908], ["Si", "2a", 0, 0.6702, 0.9897], ["S", "2a", 0, 0.3553, 0.8738], ["S", "2a", 0, 0.6804, 0.3405], ["S", "4b", 0.2371, 0.8341, 0.8712]], "relaxed_in": "r²SCAN", "starting_structure": "a measured one from the Crystallography Open Database"}, "notes_on_the_results": {"notes": ["The gap with temperature, by the non-adiabatic theory of Allen, Heine and Cardona in VASP, with r²SCAN's electrons and harmonic phonons in the ground state's own cell. Between the ground state's band edges this calculation has a gap of 1.81 eV.", "At a fixed lattice, zero-point motion moves the valence edge (at Γ) by +31 meV and the conduction edge (at Γ) by −59, and so the gap by −90. At 300 K these are +33, −106 and −139 meV.", "For comparison, the long-range field of polar phonons alone would bind a hole by 29 meV (α = 0.71, with ⟨√m⟩² = 1.2 electron masses), and an electron by 14 meV (α = 0.35, with ⟨√m⟩² = 0.26 electron masses). That is Fröhlich's αħω, with ε∞ = 6.7, ε₀ = 8.8 and a mean polar phonon of 40 meV. The Born charges and ε∞ are by perturbation theory in our DFT code, with r²SCAN.", "The phonons' mean energy is 30 meV. The atoms' root mean square displacements along one axis at 0 and 300 K are, in pm: Si 4.7 and 7.9; S 4.8 and 8.6; Cu 5.2 and 11.5; Zn 4.8 and 10.3.", "The thermal expansion is by the quasi-harmonic approximation to first order, in the learned potential PET-OMAD, on a structure that the potential relaxed and DFT didn't. Put on the ground state's own cell, it changes the volume by +0.67% at 0 K and +1.15% at 300 K, by which temperature it has changed a by +0.17%, b by +0.52% and c by +0.46%. In r²SCAN that moves the gap by −31 and −49 meV, with a slope of −0.118 meV/K near 300 K. A second learned potential, PET-MAD, gives its own expansion, likewise of a structure that it relaxed, by which the gap in r²SCAN moves by −35 and −65 meV, with a slope of −0.164 meV/K. Such potentials' expansions are typically 10 to 20% off measurement, and they often err on which axis expands more.", "In all, the gap lies −121 meV from the static crystal's at 0 K, and −187 meV at 300 K. Near 300 K it changes by −0.400 meV/K: −0.282 by vibrations and −0.118 by expansion. With r²SCAN's static gap of 1.79 eV, that leaves 1.60 eV at 300 K.", "The phonons were calculated in one supercell, of 64 atoms and with one wave vector for its electrons, and interpolated to a mesh of 10×12×12, with a correction for longer polar waves. Halving that mesh moves the shifts at 0 and 300 K by 9 and 2 meV, and the slope by 0.04 meV/K. The interpolation has the atoms' dipoles but not their quadrupoles, which overstates the piezoelectric coupling to sound, and can steepen the gap's fall by a few hundredths of a meV/K."], "on_the_method": {"caveats": ["A second learned potential, PET-MAD, gives its own expansion, likewise of a structure that it relaxed, by which the gap in r²SCAN moves by −35 and −65 meV, with a slope of −0.164 meV/K. Such potentials' expansions are typically 10 to 20% off measurement, and they often err on which axis expands more."]}}, "run_times": {"this_calculation": ["Our DFT code, r²SCAN single point, 8 runs (16 atoms): from 12 s (54 k-points) to 24 s (150 k-points) on 4 vCPUs (AMD EPYC), summing to 2.8 min.", "Our DFT code, r²SCAN DFPT permittivity and Born charges with their ground state (16 atoms, 54 k-points, further k-points of its own for the field's response): 36 s on 16 vCPUs (AMD EPYC).", "The learned potential PET-OMAD, relaxation, and quasi-harmonic phonons in supercells (16-atom unit cell): 2.3 min on 4 vCPUs (AMD EPYC).", "Our DFT code, r²SCAN single point with band energies, 7 runs (16 atoms, 36 k-points, bands at 47 k-points): 7 to 16 s each on 16 vCPUs, summing to 73 s.", "Our DFT code, r²SCAN single point with band energies (16 atoms, 36 k-points, bands at 7 k-points): 14 s on 4 vCPUs (Intel Xeon).", "The learned potential PET-MAD, relaxation, and quasi-harmonic phonons in supercells (16-atom unit cell): 3.5 min on 4 vCPUs (AMD EPYC)."]}}